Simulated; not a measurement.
{"molecule": "InF3(NCMe)", "what": "The cross section and rate for the ionisation of (acetonitrile)trifluoroindium by electrons, with its polarisability, in the gas", "formula": "C2H3F3InN", "ligands": {"NCMe": "acetonitrile"}, "about": "Each species is calculated as one molecule in vacuum, in its lowest form found. Molecules are chosen to fill series, and some have never been made.", "series": ["The ions of MF3(NCMe), in the gas", "The ions of In(NCMe)X3, in the gas", "The ions of InF3L (L neutral), in the gas"], "method": {"structure": "The lowest form found of the neutral, a singlet, from starts that the learned potential OrbMol-v2 proposed. It was relaxed in ωB97X-D3(BJ), in PySCF.", "cross_section": "The binary-encounter-Bethe (BEB) model of Kim and Rudd (Phys. Rev. A 50, 3954), a formula with no fitted constant, on the binding and kinetic energies of Hartree–Fock orbitals from PySCF 2.15.1. Those are in def2-TZVP. The level with the largest share (94%) of the orbital that ωB97X-D3(BJ)'s ion lacks is moved to ωB97M-V's vertical ionisation energy, as is any that lies above that, and the others keep Hartree–Fock's energies, which are often too deep. The rates depend strongly on those levels, so they're rougher than the peak. It's the total over all the ions that a collision gives, but leaves out excitation followed by autoionisation. Orbitals of like energies are listed together. Atoms beyond Ne have that basis uncontracted, and SBKJC core potentials, after Huo and Kim (Chem. Phys. Lett. 319, 576). Ionisation from those cores is left out.", "on_G₀W₀'s_levels": "The same sum, on ωB97X-D3(BJ)'s orbitals in that basis, with their binding energies from PySCF's G₀W₀ (density-fitted, by analytic continuation), and with no level moved. Each estimates a band of the photoelectron spectrum, without spin–orbit coupling, though beyond about 20 eV a real band often breaks up into satellites. Levels that DFT puts deeper than 40 eV only keep DFT's energies, and are marked so. A level's make-up is Löwdin's, in the free atoms' orbitals.", "dipole_and_polarisability": "ωB97M-V without its VV10 term, in PySCF, with all electrons in x2c-TZVPPall and diffuse functions. The polarisability is the electronic part alone, from the dipole in small static fields."}, "checks_against_measurements": ["On 13 measured peak cross sections of main-group molecules (etchants, CO2 and halides of Si, Ga, Ge and Sn), BEB on Hartree–Fock's levels is off by a mean of 1.54 Å² (20.6%), and it misses the limits that were set beforehand (20% in values, 50% in their differences, and 85% of those with the right sign). Its mean signed error is -9.8%, and its largest is 3.71 Å². Its differences between related molecules are 38% off, and 10 of the 11 that are clearly not zero have the right sign. On those 13, BEB on G₀W₀'s levels is off by 22.7%, and misses the limits too. On 7 more (alcohols, oxides of nitrogen and C2H2), which are too few to judge, the two are off by 12.5% and 20.6%, or 16.1% and 19.5% with a rough value for SiMe4.", "The rates, and the cross sections away from the peak, aren't checked.", "On 240 measured photoelectron bands up to 20 eV, of 50 small closed-shell molecules with no metal (matched in order), G₀W₀ is off by a mean of 0.24 eV (1.6%) and at most 1.0 eV, which passes the limit of 3% that was set beforehand. On 58 measured first bands of closed shells, many with heavy atoms, G₀W₀ is off by a mean of 0.15 eV (1.3%) and at most 0.5 eV, which passes the limit of 3% that was set beforehand. Radicals' aren't checked.", "On 16 measured polarisabilities (of hydrides, halides, three metallocenes and OsO4), ωB97M-V is off by a mean of 0.31 Å³ (3.6%), which passes the limit of 6% that was set beforehand, as do its trends. It had no case like this one, so this counts as unchecked."], "doubts": ["Some of these results are doubtful; see the notes after them."], "vertical_ionisation_energy_eV": {"ωB97M-V": 12.54, "PBE0-D3(BJ)": 11.97, "r²SCAN-D4": 11.44, "B2GP-PLYP-D3(BJ)": 12.97, "CCSD(T)": 12.91}, "Hartree–Fock_orbitals_[binding_eV,kinetic_eV,electrons]": [[14.8, 86.3, 4, "moved to the ionisation energy"], [15.1, 53.9, 4], [15.3, 72.7, 4], [15.4, 82.5, 4], [15.9, 75.3, 4], [16.6, 73.5, 2], [18.8, 27.3, 4], [19.2, 47.4, 2], [21.0, 45.1, 2], [28.6, 121.6, 10], [30.1, 39.6, 2], [36.0, 61.1, 2], [40.2, 104.0, 6], [98.0, 89.5, 6], [145.1, 59.6, 2], [309.1, 435.8, 4], [426.1, 601.9, 2], [713.1, 1013.4, 6]], "BEB_cross_section_Å²": {"15 eV": 0.199, "20 eV": 1.85, "30 eV": 5.38, "50 eV": 9.44, "70 eV": 11.1, "100 eV": 11.7, "200 eV": 10.6, "500 eV": 6.94, "1000 eV": 4.41}, "its_peak": {"eV": 107, "Å²": 11.8}, "BEB_rate_coefficient_for_Maxwellian_electrons_m³_per_s": {"kT = 2 eV": {"value": 4.6e-17, "with_the_methods'_highest_and_lowest_ionisation_energies": [4e-17, 6.9e-17]}, "kT = 3 eV": {"value": 6.6e-16, "with_the_methods'_highest_and_lowest_ionisation_energies": [6.2e-16, 8.3e-16]}, "kT = 5 eV": {"value": 6.9e-15, "with_the_methods'_highest_and_lowest_ionisation_energies": [6.6e-15, 7.7e-15]}, "kT = 10 eV": {"value": 5.2e-14, "with_the_methods'_highest_and_lowest_ionisation_energies": [5.1e-14, 5.5e-14]}}, "on_G₀W₀'s_levels": {"G₀W₀_levels_[binding_eV,kinetic_eV,electrons,make-up]": [[12.9, 89.7, 4, "96% F 2p"], [13.2, 84.2, 8, "97% F 2p"], [13.9, 78.0, 4, "90% F 2p"], [14.8, 40.9, 4, "49% N 2p, 35% C 2p"], [14.8, 72.6, 2, "69% F 2p"], [17.4, 49.5, 2, "42% N 2p"], [17.8, 28.2, 4, "63% C 2p, 24% H 1s"], [19.3, 44.0, 2, "42% C 2p"], [25.3, 120.2, 10, "96% In 4d"], [26.8, 40.3, 2, "47% C 2s, 24% C 2p"], [31.0, 62.1, 2, "43% N 2s, 28% C 2s"], [34.4, 104.7, 6, "90% F 2s"], [85.5, 89.7, 6, "100% In 4p", "DFT's"], [128.6, 60.4, 2, "100% In 4s", "DFT's"], [282.8, 435.3, 4, "99% C 1s", "DFT's"], [394.6, 601.3, 2, "99% N 1s", "DFT's"], [671.6, 1012.9, 6, "100% F 1s", "DFT's"]], "BEB_cross_section_Å²": {"15 eV": 0.512, "20 eV": 2.77, "30 eV": 6.87, "50 eV": 11.3, "70 eV": 13.0, "100 eV": 13.6, "200 eV": 12.1, "500 eV": 7.81, "1000 eV": 4.94}, "its_peak": {"eV": 102, "Å²": 13.6}, "BEB_rate_coefficient_for_Maxwellian_electrons_m³_per_s": {"kT = 2 eV": 7.7e-17, "kT = 3 eV": 1e-15, "kT = 5 eV": 9.7e-15, "kT = 10 eV": 6.6e-14}, "agreement": "Its first level, at 12.87 eV, is 3% above ωB97M-V's vertical ionisation energy without its spin–orbit shift. Its peak is 16% above that on Hartree–Fock's levels, and its rate at kT = 3 eV is 56% above theirs."}, "in_ωB97M-V": {"dipole_moment_D": 9.75, "mean_polarisability_Å³": 8.94}, "atoms_in_ωB97X-D3(BJ)_Å": "In 0.000 0.000 0.000; F 1.428 1.159 -0.633; F -0.246 -0.166 1.922; F -1.567 -0.204 -1.134; C 2.118 -4.287 -0.854; C 1.479 -3.005 -0.601; N 0.978 -1.999 -0.401; H 2.341 -4.771 0.098; H 3.043 -4.123 -1.409; H 1.445 -4.915 -1.438", "notes_on_the_results": {"doubts": ["ωB97M-V is 0.37 eV from CCSD(T) for the vertical ionisation energy, so the main value is unsure.", "In B2GP-PLYP-D3(BJ), InF3(NCMe)⁺ at the neutral's structure slid away from the electronic state that it started in."]}, "run_times": ["ωB97X-D3(BJ) relaxations of a neutral species, with its vibrations, and its single points in four functionals and with spin–orbit coupling, and its ions at that structure, its Hartree–Fock orbitals and its dipole in small fields, in PySCF (10 atoms): 709 s on 8 vCPUs (AMD EPYC).", "ωB97X-D3(BJ) single points of a neutral and its cation, with the neutral's Hartree–Fock orbitals and G0W0 levels, in PySCF (10 atoms): 81 s on 8 vCPUs (AMD EPYC)."]}